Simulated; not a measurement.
{"formula": "CuAuF6", "space_group": "P2_1/c", "property": "band gap and magnetic moments under pressure", "method": {"name": "r²SCAN, from cells of slightly less and more volume with the shape and atoms relaxed, at 0 K", "program": "dft", "known_error": "In our tests of r²SCAN on nine mostly stiff crystals without moments, the gap's dE/d ln V was on average 1.0 eV from the measured one and its dE/dP 7 meV per GPa, though a soft crystal's error per GPa can be many times that, and those tests say nothing of a magnet's slopes."}, "notes": ["The slopes leave out spin–orbit coupling, which can change them.", "The remaining notes are on the crystal's structure and ground state.", "r²SCAN can choose the wrong magnetic order, or give one to a crystal that really has none."], "caution": "Some of these results are doubtful; see the notes after them.", "values": {"gap_slope_with_pressure_meV_per_GPa": 53.4, "gap_slope_with_log_volume_eV": -1.38, "least_direct_gap_slope_with_log_volume_eV": -0.36, "log_moment_slope_with_log_volume": -1.07, "hydrostatic_bulk_modulus_GPa": 25.9}, "structure": {"cell": {"a": 5.206, "b": 5.466, "c": 9.181, "beta": 124.49}, "sites": [["Cu", "2a", 0, 0, 0], ["Au", "2d", 0.5, 0, 0.5], ["F", "4e", 0.1308, 0.0236, 0.2406], ["F", "4e", 0.2358, 0.7067, 0.0544], ["F", "4e", 0.3533, 0.1871, 0.0541]], "relaxed_in": "r²SCAN", "starting_structure": "a calculated one from the Alexandria database"}, "ground_state": {"method": "r²SCAN", "program": "dft", "energy_above_hull_meV_per_atom": 44, "band_gap_eV": 0.25, "band_gap_with_spin_orbit_eV": 0.18, "magnetic_order": "ferrimagnetic"}, "notes_on_the_results": {"notes": ["With 1% less and more volume (steps of 0.01 in ln V), and the shape and atoms relaxed, in the same magnetic order, the pressure changes by +0.28 and −0.24 GPa, which is a bulk modulus of 25.9 GPa. Each 1% of volume changes a by 0.57%, b by 0.13% and c by 0.38%, and the angles too.", "The r²SCAN gap changes by +13 meV when squeezed and by −14 meV when stretched, so dE/d ln V is −1.38 eV and dE/dP is 53.4 meV per GPa.", "The least direct gap changes by +3 meV when squeezed and by −4 meV when stretched, so its dE/d ln V is −0.36 eV and its dE/dP is 14.0 meV per GPa.", "The integral of the spin density's size, which is 0.30 μB per atom, changes by +1.03% when squeezed and by −1.11% when stretched, so d ln m/d ln V is −1.07.", "A slope of under 1 eV in the volume is within the method's error, so even its sign is unsure.", "The remaining notes are on the crystal's structure and ground state.", "Without a U, the gap in r²SCAN of a compound with moments on an open d shell can be several times too narrow."]}, "run_times": {"this_property": ["r²SCAN relaxation in a fixed cell, 7 runs (16 atoms, 200 k-points, spin-polarised): from 16 s (1 step) to 56 s (4 steps) on 16 vCPUs, summing to 4.0 min.", "r²SCAN single point with band energies, 3 runs (16 atoms, 200 k-points, bands at 183 k-points, spin-polarised): 25 to 33 s each on 16 vCPUs (Intel Xeon), summing to 90 s.", "Together these used 88 vCPU-minutes."]}}